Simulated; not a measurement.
{"formula": "Cs6US6", "space_group": "R-3", "property": "spin–orbit splittings at the band edges", "method": {"name": "r²SCAN with spin–orbit coupling", "program": "dft", "known_error": "In our tests on 11 semiconductors with no atom heavier than tellurium, r²SCAN's split-off energies were typically 5% under the measured ones (in Carrier and Wei, arXiv:cond-mat/0403409), while its gaps are usually too narrow, and its spin splittings have had only one test against measurement (Sakano et al., arXiv:1205.3005)."}, "notes": ["The bands, and so the gap, were made self-consistent with spin–orbit coupling, with no atom moved.", "The crystal has an inversion, which with time reversal keeps every level twofold, so no band's spins are split.", "Coordinates of k are in the reciprocal axes of the conventional cell.", "The remaining notes are on the crystal's structure and ground state.", "The gap in r²SCAN+rVV10 is typically 20 to 30% too narrow, by our tests.", "With spin–orbit coupling a gap in r²SCAN+rVV10 is usually too narrow, so it needn't be nearer the real one than the gap without."], "caution": "The crystal's structure or ground state is in some doubt; see the notes after the results.", "values": {"r²SCAN_gap_without_the_coupling_eV": 1.24, "r²SCAN_gap_with_the_coupling_eV": 1.07, "valence_top_at": "near k = (0.29, 0, 0.54)", "conduction_bottom_at": "near k = (0, 0, 0.25)", "valence_spin_splitting_meV": 0, "valence_spin_splitting_coefficient_α_eV_Å": 0, "conduction_spin_splitting_meV": 0, "conduction_spin_splitting_coefficient_α_eV_Å": 0}, "structure": {"cell": {"a": 13.526, "c": 8.401}, "sites": [["Cs", "18f", 0.0562, 0.2684, 0.6203], ["U", "3a", 0, 0, 0], ["S", "18f", 0.0296, 0.1709, 0.1749]], "relaxed_in": "r²SCAN+rVV10", "starting_structure": "a guess, made by putting other elements into another crystal's structure, and relaxing or resizing it with learned potentials"}, "ground_state": {"method": "r²SCAN+rVV10", "program": "dft", "energy_above_hull_meV_per_atom": 0, "magnetic_order": "none"}, "notes_on_the_results": {"notes": ["Without the coupling, the valence edge at the zone-boundary point k = (0.5, 0, 0.5) has three levels within 276 meV. With it, the second pair of levels there lies 171 meV lower than the first, and the third 278 meV lower. The closest fit to one threefold level has a split-off energy of 20 meV. That doesn't count as a value, since unrelated levels can fit so small an energy by chance.", "Without the coupling, the conduction edge isn't a threefold level that lies clear of the other bands, so it gets no split-off energy.", "The remaining notes are on the crystal's structure and ground state.", "The crystal's relaxation moved far from the starting structure."]}, "run_times": {"this_property": ["r²SCAN single point, 2 runs (13 atoms): 10 s (3×3×3 k-mesh) and 25 s (5×5×5 k-mesh) on 4 vCPUs (Intel Xeon).", "r²SCAN single point with band energies, 2 runs (13 atoms, 3×3×3 k-mesh): 8 s (bands at 54 k-points) and 14 s (bands at 47 k-points) on 16 vCPUs.", "r²SCAN+SOC single point with band energies (13 atoms, 3×3×3 k-mesh, with a search for the band edges over many further k-points): 33 s on 16 vCPUs (Intel Xeon).", "Together these used 17 vCPU-minutes."]}}